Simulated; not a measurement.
{"material": "ScAu on AlN(10-10)", "family": "contacts to nitride semiconductors", "design": {"semiconductor": "AlN", "face": "(10-10)", "contact": "ScAu"}, "name": "ScAu on AlN(10-10)", "semiconductor": "AlN", "semiconductor_face": "(10-10)", "contact": "ScAu", "contact_structure": "relaxed from COD 1510291", "contact_space_group": "Pm-3m", "spin": "none, so any magnetic order is left out", "terminating_element": null, "segregated_element": null, "method": "Periodic cells of alternating semiconductor and contact, each with two interfaces and its own orientation of the contact, which takes the strain. The learned potential PET-MAD chose each cell's endings and arrangement. Our DFT code then relaxed all but the semiconductor's middle in r²SCAN (PAW, 480 eV). A barrier joins r²SCAN's Fermi level to the bulk's HSE06 band edges through the electrostatic potential in that middle, with spin–orbit coupling in the valence edge. It and the interface energy are means of the cell's two interfaces. The interface energy is against the bulk semiconductor and the strained contact, whose strain energy is the learned potential's, at the chemical potentials given, which are in the middle of any range that is left free, and against the pure element for any added atoms. That with no reservoir has each cell at the potentials that favour it least, of those that the two crystals allow. A relaxation has settled once its forces are under 0.12 eV/Å and the next step promises under 0.03 eV, or once they are under 0.35 eV/Å and two steps have gained under 0.03 eV.", "check_against_measurements": {"summary": "This method failed its comparison with measurements on such contacts. Against published electron barriers of 13 contacts on GaN and AlN, it was 1.16 eV off (root mean square), though studies of n-type and p-type layers differ by more than that among themselves. Within one study, the difference between two contacts was 1.00 eV off, which is worse than the 0.42 eV of predicting none. AlGaN₂, BN, most compounds and interface energies are unchecked. That comparison came before the search was made to favour stoichiometric faces, and a rerun of most of its cases was still worse than predicting none. The calculated gaps of GaN and AlN are 3.15 and 5.61 eV, against a measured 3.43 (Liu et al., MRS Proceedings) and 6.02 (Physical Review B 82, 075208, 2010). So these values are this method's, and aren't known to be a real contact's.", "properties": {}}, "notes": ["every interface is clean and at 0 K; the search lets the outer 3 to 4 Å of each crystal mix, which for a reactive metal can take up most or all of the contact, as that may be only 11 Å thick", "the search is short and can miss the lowest arrangement, and the barriers have no image lowering or band bending", "the k-mesh is shifted to leave out the zone's centre, so states at a band's very edge aren't sampled; a negative barrier means that the Fermi level lies in the band, and its size is rough", "VASP supplied the band edges' small steps from the k-mesh to the true extrema, and the spin–orbit shift", "in choosing the cells, any more or less N than a stoichiometric face has was priced at whichever end of the semiconductor's range of chemical potentials favours it least"], "caution": "Some of these results are doubtful; see the notes after them.", "electron_barrier_eV": 2.85, "hole_barrier_eV": 2.76, "hse06_band_gap_eV": 5.61, "interface_energy_J_per_m2": 0.71, "interface_energy_with_no_reservoir_J_per_m2": 1.43, "values_are": "means over the cells", "cells_without_a_result": 0, "barrier_standard_error_eV": 0.27, "barrier_standard_error_is": "from the 0.27 eV by which such a contact's cells usually scatter", "chemical_potentials_against_the_elements_eV": {"Al": -1.63, "N": -1.63, "Sc": -0.88, "Au": -0.88}, "cells": [{"contact_face": "(100)", "contact_strains_percent": [3.9, -2.7], "area_angstrom2": 46.3, "formula": "Al52Au18N54Sc19", "electron_barrier_eV": 2.85, "hole_barrier_eV": 2.76, "interface_energy_J_per_m2": 0.71, "k_mesh": [6, 4, 1], "largest_force_eV_per_angstrom": 0.101, "relaxation_settled": true, "thickest_mixed_layer_angstrom": 1.8, "contact_atoms": 37, "contact_atoms_over_3.6_angstrom_from_the_semiconductors": 21, "structure_from_the_learned_potential": {"lattice_angstrom": [[0.0, 4.974, 0.0], [-9.318, 0.0, 0.0], [-1.293, -0.079, 39.781]], "species": ["Au", "Au", "Au", "Au", "Au", "Sc", "Sc", "Sc", "N", "Al", "N", "N", "Al", "Al", "N", "N", "N", "Al", "Al", "N", "Al", "Al", "N", "Al", "N", "N", "N", "N", "Al", "Al", "Al", "Al", "N", "Al", "N", "Al", "N", "Al", "N", "Al", "N", "Al", "N", "Al", "N", "Al", "N", "Al", "N", "Al", "N", "Al", "N", "Al", "N", "Al", "N", "Al", "N", "Al", "N", "Al", "N", "Al", "N", "Al", "N", "Al", "N", "Al", "N", "Al", "N", "Al", "N", "Al", "N", "Al", "N", "Al", "N", "Al", "N", "Al", "N", "Al", "N", "Al", "N", "Al", "N", "Al", "Al", "Al", "N", "N", "N", "Al", "Al", "Al", "N", "N", "N", "N", "N", "N", "Al", "Al", "Al", "Al", "N", "N", "N", "Sc", "Sc", "Al", "Sc", "Sc", "Au", "Au", "Au", "Au", "Au", "Sc", "Sc", "Sc", "Sc", "Au", "Au", "Au", "Au", "Sc", "Sc", "Sc", "Sc", "Au", "Au", "Au", "Au", "Sc", "Sc", "Sc", "Sc"], "cartesian_positions_angstrom": [[-8.477, 3.058, -15.043], [-3.789, 2.962, -14.672], [-1.479, 0.115, -14.268], [-5.34, 0.382, -13.852], [-8.101, 0.562, -13.402], [-6.399, 2.867, -13.186], [-1.211, 2.658, -12.91], [-3.147, 0.092, -11.627], [-2.982, 2.935, -11.401], [-6.251, 5.014, -11.204], [-0.062, 3.064, -11.196], [-6.234, 3.115, -11.185], [-9.321, 4.938, -11.158], [-4.604, 2.512, -10.404], [-4.704, 0.617, -10.354], [-1.534, 0.593, -10.325], [-7.789, 0.605, -10.297], [-7.801, 2.496, -10.308], [-1.58, 2.479, -10.209], [-4.636, 3.082, -8.587], [-4.655, 4.986, -8.548], [-1.563, 4.981, -8.505], [-7.775, 3.081, -8.527], [-7.767, 4.976, -8.482], [-1.56, 3.087, -8.476], [-3.116, 0.601, -7.633], [-6.203, 0.598, -7.636], [-0.007, 0.597, -7.618], [-6.197, 2.499, -7.645], [-3.124, 2.497, -7.606], [-9.313, 2.492, -7.594], [-6.208, 0.014, -5.826], [-6.208, 3.086, -5.852], [-3.109, 0.014, -5.822], [-3.111, 3.089, -5.832], [-0.001, 0.012, -5.813], [0.002, 3.09, -5.824], [-7.765, 2.501, -4.931], [-7.765, 0.602, -4.931], [-4.659, 2.501, -4.931], [-4.659, 0.602, -4.931], [-1.553, 2.501, -4.931], [-1.553, 0.602, -4.931], [-4.659, 0.014, -3.138], [-4.659, 3.089, -3.138], [-1.553, 0.014, -3.138], [-1.553, 3.089, -3.138], [-7.765, 0.014, -3.138], [-7.765, 3.089, -3.138], [-6.212, 2.501, -2.242], [-6.212, 0.602, -2.242], [-3.106, 2.501, -2.242], [-3.106, 0.602, -2.242], [0.0, 2.501, -2.242], [0.0, 0.602, -2.242], [-3.106, 0.014, -0.448], [-3.106, 3.089, -0.448], [0.0, 0.014, -0.448], [0.0, 3.089, -0.448], [-6.212, 0.014, -0.448], [-6.212, 3.089, -0.448], [-4.659, 2.501, 0.448], [-4.659, 0.602, 0.448], [-1.553, 2.501, 0.448], [-1.553, 0.602, 0.448], [-7.765, 2.501, 0.448], [-7.765, 0.602, 0.448], [-1.553, 0.014, 2.242], [-1.553, 3.089, 2.242], [-7.765, 0.014, 2.242], [-7.765, 3.089, 2.242], [-4.659, 0.014, 2.242], [-4.659, 3.089, 2.242], [-3.106, 2.501, 3.138], [-3.106, 0.602, 3.138], [0.0, 2.501, 3.138], [0.0, 0.602, 3.138], [-6.212, 2.501, 3.138], [-6.212, 0.602, 3.138], [0.0, 0.014, 4.931], [0.0, 3.089, 4.931], [-6.212, 0.014, 4.931], [-6.212, 3.089, 4.931], [-3.106, 0.014, 4.931], [-3.106, 3.089, 4.931], [-1.553, 2.502, 5.821], [-1.552, 0.603, 5.844], [-7.764, 2.5, 5.818], [-7.766, 0.601, 5.842], [-4.66, 2.502, 5.814], [-4.659, 0.604, 5.839], [-7.762, 4.979, 7.625], [-4.657, 4.989, 7.624], [-1.551, 4.988, 7.63], [-4.661, 3.093, 7.604], [-7.762, 3.084, 7.618], [-1.551, 3.09, 7.624], [-3.116, 2.515, 8.496], [-9.312, 2.492, 8.506], [-6.206, 2.5, 8.499], [-3.102, 0.617, 8.549], [-6.216, 0.6, 8.552], [-9.311, 0.592, 8.56], [-3.188, 3.147, 10.274], [-9.3, 3.079, 10.282], [-6.159, 3.102, 10.28], [-3.122, 5.024, 10.339], [-6.183, 4.973, 10.33], [-9.311, 4.959, 10.337], [-4.668, 2.563, 11.22], [-4.664, 0.667, 11.256], [-1.548, 0.466, 11.344], [-7.747, 0.384, 11.366], [-1.592, 2.641, 11.425], [-7.728, 2.512, 11.481], [-7.733, 4.79, 13.171], [-4.671, 0.507, 13.32], [-1.286, 0.248, 13.388], [-3.141, 3.097, 13.827], [-5.936, 3.073, 13.787], [-0.016, 2.811, 14.014], [-7.273, 1.024, 15.26], [-2.798, 0.87, 15.513], [-7.335, 3.514, 16.404], [-5.093, 1.072, 16.939], [-2.672, 3.384, 16.62], [-0.292, 1.07, 16.81], [-7.367, 0.577, 18.603], [-5.029, 3.577, 18.3], [-2.673, 0.646, 18.545], [-0.323, 3.584, 18.19], [-7.372, 3.11, 19.908], [-5.002, 0.842, 20.292], [-2.652, 3.146, 19.933], [-0.364, 0.768, 20.256], [-7.333, 0.329, 21.971], [-5.021, 3.368, 21.532], [-2.681, 0.326, 21.958], [-0.355, 3.272, 21.647], [-7.244, 2.835, 23.291], [-4.956, 0.39, 23.777], [-2.815, 2.832, 23.303], [-0.364, 0.491, 23.586]]}, "structure_relaxed_in_r2scan": {"lattice_angstrom": [[0.0, 4.974, 0.0], [-9.318, 0.0, 0.0], [-1.35, -0.13, 39.712]], "species": ["Au", "Au", "Au", "Au", "Au", "Sc", "Sc", "Sc", "N", "Al", "N", "N", "Al", "Al", "N", "N", "N", "Al", "Al", "N", "Al", "Al", "N", "Al", "N", "N", "N", "N", "Al", "Al", "Al", "Al", "N", "Al", "N", "Al", "N", "Al", "N", "Al", "N", "Al", "N", "Al", "N", "Al", "N", "Al", "N", "Al", "N", "Al", "N", "Al", "N", "Al", "N", "Al", "N", "Al", "N", "Al", "N", "Al", "N", "Al", "N", "Al", "N", "Al", "N", "Al", "N", "Al", "N", "Al", "N", "Al", "N", "Al", "N", "Al", "N", "Al", "N", "Al", "N", "Al", "N", "Al", "N", "Al", "Al", "Al", "N", "N", "N", "Al", "Al", "Al", "N", "N", "N", "N", "N", "N", "Al", "Al", "Al", "Al", "N", "N", "N", "Sc", "Sc", "Al", "Sc", "Sc", "Au", "Au", "Au", "Au", "Au", "Sc", "Sc", "Sc", "Sc", "Au", "Au", "Au", "Au", "Sc", "Sc", "Sc", "Sc", "Au", "Au", "Au", "Au", "Sc", "Sc", "Sc", "Sc"], "cartesian_positions_angstrom": [[-8.431, 3.111, -15.033], [-3.776, 2.998, -14.627], [-1.423, 0.145, -14.273], [-5.404, 0.375, -13.882], [-8.125, 0.603, -13.365], [-6.384, 2.862, -13.177], [-1.144, 2.699, -12.937], [-3.142, 0.107, -11.642], [-2.995, 2.968, -11.366], [-6.252, 5.028, -11.219], [-0.06, 3.082, -11.171], [-6.236, 3.126, -11.171], [-9.312, 4.956, -11.158], [-4.606, 2.521, -10.405], [-4.703, 0.624, -10.346], [-1.53, 0.604, -10.311], [-7.779, 0.614, -10.271], [-7.8, 2.503, -10.315], [-1.583, 2.487, -10.222], [-4.64, 3.09, -8.57], [-4.654, 4.992, -8.563], [-1.563, 4.985, -8.523], [-7.774, 3.087, -8.512], [-7.765, 4.982, -8.491], [-1.562, 3.093, -8.47], [-3.115, 0.605, -7.631], [-6.2, 0.6, -7.627], [-0.007, 0.599, -7.61], [-6.198, 2.502, -7.652], [-3.124, 2.502, -7.616], [-9.315, 2.496, -7.605], [-6.208, 0.014, -5.835], [-6.208, 3.086, -5.841], [-3.109, 0.016, -5.836], [-3.11, 3.09, -5.824], [-0.002, 0.012, -5.823], [0.001, 3.089, -5.816], [-7.765, 2.501, -4.931], [-7.765, 0.602, -4.931], [-4.659, 2.501, -4.931], [-4.659, 0.602, -4.931], [-1.553, 2.501, -4.931], [-1.553, 0.602, -4.931], [-4.659, 0.014, -3.138], [-4.659, 3.089, -3.138], [-1.553, 0.014, -3.138], [-1.553, 3.089, -3.138], [-7.765, 0.014, -3.138], [-7.765, 3.089, -3.138], [-6.212, 2.501, -2.242], [-6.212, 0.602, -2.242], [-3.106, 2.501, -2.242], [-3.106, 0.602, -2.242], [0.0, 2.501, -2.242], [0.0, 0.602, -2.242], [-3.106, 0.014, -0.448], [-3.106, 3.089, -0.448], [0.0, 0.014, -0.448], [0.0, 3.089, -0.448], [-6.212, 0.014, -0.448], [-6.212, 3.089, -0.448], [-4.659, 2.501, 0.448], [-4.659, 0.602, 0.448], [-1.553, 2.501, 0.448], [-1.553, 0.602, 0.448], [-7.765, 2.501, 0.448], [-7.765, 0.602, 0.448], [-1.553, 0.014, 2.242], [-1.553, 3.089, 2.242], [-7.765, 0.014, 2.242], [-7.765, 3.089, 2.242], [-4.659, 0.014, 2.242], [-4.659, 3.089, 2.242], [-3.106, 2.501, 3.138], [-3.106, 0.602, 3.138], [0.0, 2.501, 3.138], [0.0, 0.602, 3.138], [-6.212, 2.501, 3.138], [-6.212, 0.602, 3.138], [0.0, 0.014, 4.931], [0.0, 3.089, 4.931], [-6.212, 0.014, 4.931], [-6.212, 3.089, 4.931], [-3.106, 0.014, 4.931], [-3.106, 3.089, 4.931], [-1.552, 2.501, 5.83], [-1.551, 0.6, 5.838], [-7.763, 2.498, 5.828], [-7.765, 0.598, 5.836], [-4.66, 2.5, 5.822], [-4.659, 0.601, 5.834], [-7.759, 4.976, 7.637], [-4.656, 4.986, 7.636], [-1.547, 4.985, 7.641], [-4.661, 3.089, 7.599], [-7.758, 3.079, 7.615], [-1.547, 3.086, 7.62], [-3.113, 2.51, 8.501], [-9.308, 2.486, 8.518], [-6.204, 2.496, 8.514], [-3.1, 0.615, 8.538], [-6.213, 0.597, 8.549], [-9.306, 0.588, 8.553], [-3.186, 3.145, 10.255], [-9.288, 3.072, 10.276], [-6.154, 3.098, 10.278], [-3.117, 5.023, 10.349], [-6.178, 4.97, 10.348], [-9.302, 4.955, 10.35], [-4.658, 2.562, 11.222], [-4.655, 0.668, 11.248], [-1.539, 0.474, 11.323], [-7.74, 0.388, 11.364], [-1.594, 2.649, 11.426], [-7.722, 2.51, 11.5], [-7.748, 4.769, 13.189], [-4.671, 0.519, 13.315], [-1.292, 0.241, 13.379], [-3.137, 3.144, 13.77], [-5.902, 3.084, 13.785], [-0.095, 2.798, 14.008], [-7.3, 1.081, 15.223], [-2.821, 0.954, 15.47], [-7.33, 3.564, 16.411], [-5.118, 1.12, 16.905], [-2.707, 3.457, 16.605], [-0.306, 1.117, 16.795], [-7.377, 0.617, 18.592], [-5.052, 3.637, 18.25], [-2.692, 0.686, 18.494], [-0.338, 3.648, 18.1], [-7.402, 3.145, 19.888], [-5.004, 0.879, 20.25], [-2.663, 3.182, 19.901], [-0.392, 0.781, 20.203], [-7.347, 0.342, 21.947], [-5.04, 3.403, 21.477], [-2.697, 0.33, 21.944], [-0.379, 3.276, 21.608], [-7.265, 2.853, 23.256], [-4.982, 0.389, 23.769], [-2.847, 2.843, 23.274], [-0.367, 0.5, 23.534]]}}], "notes_on_the_results": {"notes": ["in its cell the two crystals have mixed, so the interface isn't abrupt: the barrier there is that of the mixed layer found, and not of the contact's own crystal and face, and the interface energy includes the heat of that reaction, as far as this thin cell and short search let it go", "the search could add or remove atoms at the chemical potentials given, as if from a reservoir, and the interface energy includes what that gained; had the two crystals been their only source, with pure elements left over, the same cells would give 1.43 J/m², or less if those elements reacted in turn"]}, "run_times": ["structure search with the learned potential PET-MAD (143 atoms): 506 s on 16 vCPUs (AMD EPYC).", "r²SCAN relaxation in our DFT code (143 atoms): 508 s on 16 vCPUs (Intel Xeon).", "r²SCAN single point in our DFT code (143 atoms): 1,044 s on 16 vCPUs (Intel Xeon)."]}